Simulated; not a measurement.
{"formula": "Mg2TaN3", "space_group": "C2/m", "property": "point defect", "of": {"defect": "Ta on Mg's site", "site": ["Mg", "2d", 0, 0.5, 0.5]}, "method": {"name": "HSE06 supercell at one k-point, with the atoms held where r²SCAN left them after a search in PBEsol, and corrected for its size", "program": "VASP 6.6.1, with our DFT code for the band gap and the permittivities, and pydefect 0.10.1 for the correction", "known_error": "This sort of defect wasn't checked systematically, but donors' levels deeper than 0.1 eV were 0.3 eV from measured ones on average, and anion vacancies' 0.5 eV."}, "notes": ["Only the nearest neighbours are listed, so longer bonds may be left out.", "The remaining notes are on the crystal's structure and ground state.", "The gap in r²SCAN is typically 20 to 30% too narrow, by our tests."], "caution": "Some of these results are doubtful; see the notes after them.", "structure": {"cell": {"a": 5.35, "b": 9.251, "c": 5.351, "beta": 109.64}, "sites": [["Mg", "2a", 0, 0, 0], ["Mg", "2d", 0, 0.5, 0.5], ["Mg", "4g", 0, 0.3372, 0], ["Ta", "4h", 0, 0.168, 0.5], ["N", "4i", 0.2308, 0, 0.7377], ["N", "8j", 0.2479, 0.1743, 0.2672]], "relaxed_in": "r²SCAN", "starting_structure": "a guess, made by putting other elements into another crystal's structure, and relaxing or resizing it with learned potentials"}, "values": {"host_band_gap_eV": 2.13, "stable_charges": null, "transition_levels": [{"charges": "+3/+1", "above_valence_band_eV": null, "below_conduction_band_eV": null}, {"charges": "+1/0", "above_valence_band_eV": null, "below_conduction_band_eV": null}]}, "ground_state": {"method": "r²SCAN", "program": "our DFT code", "energy_above_hull_meV_per_atom": 0, "magnetic_order": "none"}, "notes_on_the_results": {"notes": ["Charges from +3 to +1 were calculated, in a supercell of 96 atoms whose images lie 10.7 Å apart. There, at one mean-value k-point, away from Γ, VASP relaxed 13 defect structures with PBEsol, and then, with r²SCAN, the best at each charge that the defect held. A relaxation stops, often at its first step in the second functional, once it is predicted to gain under 4 meV more in the first or 8 meV in the second, and that gain is counted. One that runs out of steps may have up to 50 meV left. The size correction (after Kumagai and Oba) uses a static permittivity of 22 to 81 by axis. Of three sites it is on the one that is lowest at a charge of +3, by 0.02 and 0.09 eV in PBEsol. Its other charges were started only there, and on another site its levels may differ.", "VASP then ran HSE06 on three of the defect's structures and on the perfect cell, with the atoms held. Those are the states that were stable in r²SCAN or might become so, with any other spin that lay lowest in PBEsol but that neither of the two could hold, and the hybrid hasn't tested any other charge. The valence-band top is the perfect cell's highest level, moved by r²SCAN's step from its k-point to the true top, and the gap of 2.1 eV is HSE06's by our DFT code. These values leave out spin–orbit coupling, which narrows the ground state's gap by 0.03 eV.", "A carrier is widely spread in the hybrid. In so small a cell its exchange with itself and the size correction then make its level too deep, so that isn't settled.", "As the Fermi level rises through the gap, the defect's charge seems to go from +3 to +1, then 0. (+3/+1) isn't settled, and came out 2.06 eV above the valence-band top and 0.07 eV below the conduction-band bottom. It takes more than one electron at once, but there the charge +2 lies 0.04 eV higher, so near that a negative U isn't shown. (+1/0) is shallow: no supercell had that charge, and a hydrogen-like model with a calculated band mass of 0.42 free-electron masses binds it by under 0.01 eV. No negative state was found to be stable in the gap.", "Counting from the valence-band top, the study from r²SCAN's energies, in the same gap, has (+3/+2) shallow, about 0.02 eV from the conduction-band bottom by a hydrogen-like model; (+2/+1) shallow, under 0.01 eV from the conduction-band bottom by a hydrogen-like model; (+1/0) shallow, under 0.01 eV from the conduction-band bottom by a hydrogen-like model.", "At a charge of +3, it has 6 N at 2.10 to 2.13 Å, where Mg had 6 N at 2.21 Å. At a charge of +1, it has 6 N at 2.10 to 2.17 Å, where Mg had 6 N at 2.21 Å.", "At a charge of +1 a carrier has a wide orbital, which in so small a cell gains up to 0.13 eV too much by exchange with itself, so it may be bound that much less.", "Where Ta has a partly filled d or f shell, its levels are less sure, since its structures and spins come from semilocal functionals, and a hybrid too can misplace such a shell. No run was made at a charge of 0, so a deeper state there isn't ruled out. No run was made at a negative charge, since the search stops where PBEsol shows no level of the defect's own for more electrons, so such a state isn't ruled out."]}, "run_times": {"this_property": ["Our DFT code, r²SCAN single point (12 atoms, 84 k-points): 6 s on 4 vCPUs (AMD EPYC).", "Our DFT code, HSE06 single point with band energies (12 atoms, 84 k-points, bands at 2 k-points): 51 s on 16 vCPUs (AMD EPYC).", "Our DFT code, r²SCAN single point with band energies (12 atoms, 180 k-points, bands at 4 k-points): 6 s on 4 vCPUs (AMD EPYC).", "Our DFT code, r²SCAN DFPT Γ-point phonons, permittivity and Born charges with their ground state (12 atoms, 5×5×5 k-mesh, further k-points of its own for the field's response): 26 s on 16 vCPUs (AMD EPYC).", "pydefect, finite-size charge corrections, 20 runs: 2 to 4 s each on 4 vCPUs, summing to 60 s.", "Its runs, timed or not, include those on the perfect crystal, and the semilocal search for the defect's structures."]}}